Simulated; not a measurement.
{"material": "amorphous Si₀.₈Sc₀.₂O₁.₆₃N₀.₁₈ on monolayer WS₂", "family": "amorphous insulators on monolayer channels", "design": {"channel": "WS2", "host": "Si", "guest": "Sc", "share": 0.2, "nitrogen": 0.1}, "what": "one periodic stack of amorphous Si₀.₈Sc₀.₂O₁.₆₃N₀.₁₈ and monolayer WS₂, with two interfaces", "formula": "Sc9W12H8N9O76S24Si36", "method": "A stack is periodic, with one perfect trigonal prismatic sheet of 12 formula units between the two faces of a film of the insulator. The film was melted and quenched alone by the learned potential PET-MAD, with every mass set to 25 u, and four hydrogens on each face, which extra anions balance (two H₂O in an oxide). Restraints kept it within 21 Å, the anions apart, and each hydrogen on an anion near its face. That potential, with D3's dispersion, laid the sheet on the film and set the stack's height. Then r²SCAN+rVV10 relaxed its atoms for up to about eight steps at Γ, and r²SCAN at one other k-point lined up the sheet and the film's middle by the potentials at their atoms. The insulator's edges are medians over 6 cells of the glass alone, which PET-MAD quenched and r²SCAN relaxed. They are from PBE0 with 1/ε∞ of exact exchange, in one snapshot of PET-MAD's zero-point and 300 K vibrations. The sheet is cut from the 2H crystal, as r²SCAN+rVV10 relaxes that. Its edges are the free sheet's in HSE06, each moved as spin–orbit coupling moves r²SCAN's. The code is our DFT code, but for the crystal, the spin–orbit shifts and the glass's ε∞, which are VASP's.", "check_against_measurements": {"summary": "This method failed its check, against 20 barriers for holes by photoemission on MoS₂ and WS₂ of one or more layers. A change of insulator was 1.31 eV off (root mean square), where 0.5 was allowed and predicting no change gives 1.28. The values were 1.0 eV off, and the worst, one each of TiO₂ and ZnO, 2.5 eV. Three changes of channel on silica were 0.95 eV off, against 0.57. Six conduction edges by internal photoemission were from 0.4 eV too low to 1.4 eV too high. These figures are from before hydrogen was tethered to the anions in the melt. The channel's gap, which the barrier for electrons subtracts, is unchecked, as are the density, the permittivity and the bonds.", "properties": {}}, "caveats": ["The barriers rest on the dipoles of the film's faces, which the potential and the assumed amount of hydrogen set, and the standard errors leave that out. The potential feels no long-range field, and nothing keeps a film unpolarised. So a stack's barriers are for the film's middle, between faces whose own can differ by 2 eV. An insulator that is grown on a sheet may meet it quite differently, and its screening of the sheet's gap isn't included.", "A stack has a gap if r²SCAN gives it over 0.3 eV at its one k-point. The others are averaged in, and the mean is unsound if they are the majority.", "By our own rule, a cell is partly crystallised if its cations' strongest Bragg peak is over half a perfect crystal's. Glassy ones have 0.15 to 0.4 of it, and some lie between.", "The hybrid's gaps of these glasses can miss those of real films by about 2 eV either way. Silica's is 9.9 eV against a measured 8.9 (Afanas'ev and Stesmans, 2000).", "The quick quench leaves defects in some films, such as molecules of water, or silicon with under four anions."], "against_photoemission": "This very pair wasn't compared. In the check's SiO₂ on monolayer WS₂, the barrier for holes is 0.97 eV above one group's measured value. In the check's SiO₂ on multilayer WS₂, the insulator's conduction edge over the channel's valence edge is 0.59 eV above one group's measured value, and the barrier for holes is 0.85 eV above one group's measured value. Nitrogen moves the valence edge, and this design may miss by another amount.", "this_stack": {"electron_barrier_ev": 2.602, "hole_barrier_ev": 2.736, "r2scan_gap_at_one_k_point_ev": 2.417}, "mean_of_all_stacks": {"electron_barrier_ev": 2.322, "hole_barrier_ev": 3.002, "percent_with_a_gap": 93.75}, "partly_crystallised": false, "strongest_bragg_peak_of_the_cations": 0.213, "closest_pair_across_without_hydrogen": {"atoms": "S–O", "angstrom": 2.95}, "hydrogens_on_no_anion": 0, "oxygens_with_two_or_more_hydrogens": 0, "silicons_with_under_four_anions": 0, "quench_ps": 14.1, "structure_from_learned_potential": {"lattice_angstrom": [[10.97, 0.0, 0.0], [-5.485, 9.5, 0.0], [0.0, 0.0, 25.387]], "sites_fractional": [["W", 0.1757, 0.663, 0.0601], ["S", 0.8414, 0.3286, 0.9992], ["S", 0.8435, 0.3298, 0.1221], ["W", 0.3419, 0.9949, 0.0611], ["S", 0.0084, 0.6624, 0.9985], ["S", 0.0093, 0.6628, 0.1215], ["W", 0.1749, 0.1616, 0.0601], ["S", 0.84, 0.8269, 0.999], ["S", 0.8418, 0.8289, 0.1221], ["W", 0.3417, 0.4955, 0.0606], ["S", 0.0074, 0.1608, 0.9984], ["S", 0.0064, 0.16, 0.12], ["W", 0.5085, 0.8285, 0.0616], ["S", 0.1756, 0.4961, 0.9987], ["S", 0.1743, 0.4955, 0.1213], ["W", 0.5082, 0.3288, 0.0609], ["S", 0.1759, 0.9948, 0.9991], ["S", 0.174, 0.9953, 0.1219], ["W", 0.674, 0.6617, 0.0608], ["S", 0.342, 0.329, 0.9992], ["S", 0.34, 0.3281, 0.122], ["W", 0.8397, 0.9932, 0.0602], ["S", 0.5079, 0.6623, 0.9995], ["S", 0.5072, 0.6608, 0.1228], ["W", 0.6757, 0.1619, 0.0613], ["S", 0.3445, 0.8302, 0.9999], ["S", 0.3406, 0.8284, 0.1227], ["W", 0.8419, 0.4955, 0.0603], ["S", 0.5087, 0.1619, 0.0], ["S", 0.5084, 0.1625, 0.1226], ["W", 0.0076, 0.828, 0.0603], ["S", 0.6739, 0.4946, 0.9991], ["S", 0.6762, 0.4966, 0.1218], ["W", 0.0081, 0.3288, 0.06], ["S", 0.6736, 0.9943, 0.9995], ["S", 0.6763, 0.9958, 0.1228], ["N", 0.3406, 0.2034, 0.2893], ["O", 0.7093, 0.0353, 0.637], ["Si", 0.1145, 0.2712, 0.5382], ["Si", 0.6072, 0.6295, 0.4658], ["Si", 0.39, 0.7177, 0.479], ["Si", 0.6363, 0.1203, 0.3423], ["Si", 0.8108, 0.4293, 0.818], ["Si", 0.2316, 0.8671, 0.4602], ["O", 0.3806, 0.7213, 0.5422], ["O", 0.5944, 0.3676, 0.2331], ["O", 0.0906, 0.4136, 0.5321], ["Si", 0.0637, 0.733, 0.5604], ["Si", 0.0602, 0.927, 0.7619], ["N", 0.6599, 0.1386, 0.8875], ["Si", 0.7551, 0.7184, 0.3535], ["O", 0.2601, 0.5722, 0.455], ["Sc", 0.3381, 0.5763, 0.814], ["O", 0.9083, 0.1043, 0.7134], ["O", 0.9059, 0.1099, 0.8488], ["Si", 0.0165, 0.9807, 0.379], ["O", 0.6562, 0.394, 0.6704], ["N", 0.6499, 0.9869, 0.8042], ["O", 0.7765, 0.2568, 0.3688], ["O", 0.5766, 0.7044, 0.7944], ["O", 0.6381, 0.3923, 0.4305], ["Si", 0.8159, 0.9992, 0.3067], ["N", 0.1122, 0.2757, 0.4586], ["Si", 0.0224, 0.9315, 0.6388], ["O", 0.3204, 0.6117, 0.6336], ["Si", 0.4499, 0.3533, 0.5441], ["O", 0.6686, 0.3703, 0.8533], ["Si", 0.5256, 0.0089, 0.7705], ["O", 0.7789, 0.477, 0.7611], ["O", 0.0247, 0.4234, 0.2877], ["O", 0.1151, 0.4388, 0.6932], ["Si", 0.8281, 0.2634, 0.4291], ["O", 0.4988, 0.494, 0.5046], ["O", 0.9493, 0.5929, 0.5327], ["Si", 0.3283, 0.7392, 0.5983], ["N", 0.3864, 0.3269, 0.3917], ["O", 0.1795, 0.8486, 0.5212], ["O", 0.4979, 0.3558, 0.758], ["Si", 0.5074, 0.2627, 0.2861], ["O", 0.1271, 0.2926, 0.6044], ["O", 0.8447, 0.3753, 0.6121], ["O", 0.3987, 0.3346, 0.6072], ["Si", 0.2404, 0.248, 0.6328], ["O", 0.437, 0.2285, 0.5053], ["N", 0.3971, 0.1885, 0.8759], ["Si", 0.2604, 0.5887, 0.6938], ["O", 0.6454, 0.5993, 0.713], ["O", 0.5478, 0.0493, 0.7087], ["O", 0.0056, 0.9348, 0.8862], ["O", 0.221, 0.7117, 0.7046], ["Sc", 0.3395, 0.2457, 0.8036], ["N", 0.8489, 0.9021, 0.354], ["O", 0.2156, 0.6593, 0.2381], ["O", 0.5424, 0.7355, 0.4671], ["O", 0.5745, 0.1672, 0.6141], ["O", 0.2206, 0.7864, 0.8976], ["Sc", 0.0577, 0.7553, 0.8632], ["Sc", 0.0414, 0.438, 0.6138], ["Si", 0.5788, 0.6922, 0.7304], ["O", 0.7587, 0.6649, 0.4871], ["O", 0.1002, 0.7391, 0.4279], ["O", 0.2163, 0.3605, 0.3168], ["Si", 0.2187, 0.7553, 0.7668], ["Si", 0.1145, 0.4297, 0.4652], ["O", 0.6094, 0.4013, 0.3277], ["O", 0.7057, 0.6769, 0.2926], ["O", 0.0091, 0.8077, 0.6007], ["O", 0.7299, 0.2613, 0.4771], ["Sc", 0.7659, 0.4884, 0.499], ["Si", 0.6408, 0.4502, 0.7271], ["O", 0.4484, 0.7389, 0.8671], ["O", 0.969, 0.1153, 0.5309], ["O", 0.8384, 0.2919, 0.8084], ["O", 0.1121, 0.6711, 0.3296], ["O", 0.4264, 0.8931, 0.6226], ["O", 0.2855, 0.0257, 0.4423], ["O", 0.8697, 0.6545, 0.359], ["O", 0.1629, 0.0783, 0.6222], ["O", 0.2479, 0.3689, 0.8046], ["O", 0.9482, 0.1578, 0.3058], ["O", 0.0898, 0.8953, 0.3575], ["O", 0.152, 0.0964, 0.7726], ["Si", 0.0428, 0.7334, 0.3685], ["Si", 0.5599, 0.4348, 0.3862], ["Si", 0.5532, 0.2035, 0.8605], ["O", 0.5841, 0.1686, 0.2901], ["O", 0.1555, 0.6776, 0.5965], ["O", 0.836, 0.118, 0.4373], ["O", 0.9112, 0.8878, 0.7944], ["Sc", 0.5269, 0.174, 0.4494], ["Si", 0.2799, 0.2606, 0.337], ["O", 0.6769, 0.0044, 0.3233], ["Si", 0.0743, 0.5857, 0.2739], ["Si", 0.7706, 0.1381, 0.8382], ["O", 0.0979, 0.2918, 0.2214], ["O", 0.3684, 0.8442, 0.4575], ["Si", 0.7959, 0.9843, 0.6746], ["Sc", 0.0965, 0.2545, 0.7418], ["O", 0.5211, 0.0682, 0.3873], ["Si", 0.0728, 0.3075, 0.2836], ["O", 0.8015, 0.935, 0.2479], ["O", 0.7329, 0.8534, 0.8724], ["O", 0.5132, 0.1321, 0.8006], ["O", 0.9312, 0.5575, 0.8499], ["Sc", 0.2637, 0.2001, 0.4519], ["Si", 0.6806, 0.3374, 0.6158], ["Sc", 0.7596, 0.5394, 0.2735], ["O", 0.2658, 0.282, 0.5279], ["O", 0.9769, 0.4143, 0.4354], ["O", 0.6332, 0.4024, 0.5649], ["Si", 0.8901, 0.9524, 0.8489], ["O", 0.0001, 0.9957, 0.4438], ["O", 0.8773, 0.9348, 0.6342], ["O", 0.1882, 0.6115, 0.7968], ["O", 0.3991, 0.6106, 0.7276], ["O", 0.1377, 0.1397, 0.3688], ["O", 0.3863, 0.8601, 0.7776], ["N", 0.6193, 0.6117, 0.3958], ["O", 0.942, 0.5897, 0.2483], ["O", 0.6628, 0.8435, 0.7031], ["N", 0.1233, 0.827, 0.7864], ["Si", 0.9644, 0.1149, 0.4661], ["Si", 0.5634, 0.0348, 0.6458], ["Si", 0.5961, 0.828, 0.8377], ["O", 0.2435, 0.2831, 0.6933], ["O", 0.033, 0.8946, 0.6997], ["H", 0.578, 0.3282, 0.1981], ["H", 0.7578, 0.8333, 0.2491], ["H", 0.0742, 0.1991, 0.21], ["H", 0.2178, 0.6075, 0.2078], ["H", 0.3072, 0.7858, 0.8903], ["H", 0.3866, 0.2254, 0.9111], ["H", 0.0418, 0.9867, 0.9188], ["H", 0.7083, 0.1937, 0.9206]]}, "structure_after_r2scan": {"lattice_angstrom": [[10.97, 0.0, 0.0], [-5.485, 9.5, 0.0], [0.0, 0.0, 25.387]], "sites_fractional": [["W", 0.2117, 0.6638, 0.0599], ["S", 0.8776, 0.3294, 0.9989], ["S", 0.879, 0.3296, 0.1226], ["W", 0.3772, 0.9951, 0.061], ["S", 0.0431, 0.6625, 0.9986], ["S", 0.0455, 0.6631, 0.1221], ["W", 0.2106, 0.162, 0.0606], ["S", 0.876, 0.8276, 0.9991], ["S", 0.8776, 0.8295, 0.1227], ["W", 0.3778, 0.4968, 0.0608], ["S", 0.0442, 0.1615, 0.9983], ["S", 0.0429, 0.1611, 0.1216], ["W", 0.5444, 0.8298, 0.0609], ["S", 0.2116, 0.4964, 0.9983], ["S", 0.2106, 0.4968, 0.1217], ["W", 0.5444, 0.3301, 0.0615], ["S", 0.211, 0.9955, 0.9988], ["S", 0.2102, 0.9954, 0.1226], ["W", 0.7105, 0.6625, 0.061], ["S", 0.3783, 0.33, 0.9996], ["S", 0.3761, 0.3293, 0.1228], ["W", 0.8768, 0.9951, 0.0605], ["S", 0.5445, 0.6632, 0.9989], ["S", 0.544, 0.663, 0.1229], ["W", 0.7115, 0.1626, 0.061], ["S", 0.3794, 0.8308, 0.9986], ["S", 0.3771, 0.8287, 0.1227], ["W", 0.878, 0.4962, 0.0607], ["S", 0.5438, 0.1634, 0.0001], ["S", 0.5445, 0.1623, 0.123], ["W", 0.0439, 0.829, 0.0607], ["S", 0.7104, 0.4957, 0.9991], ["S", 0.7133, 0.4978, 0.1227], ["W", 0.0446, 0.3291, 0.0602], ["S", 0.7105, 0.996, 0.9988], ["S", 0.7114, 0.9961, 0.1227], ["N", 0.3267, 0.215, 0.2879], ["O", 0.7002, 0.0367, 0.6371], ["Si", 0.1002, 0.2689, 0.5378], ["Si", 0.5938, 0.6286, 0.4663], ["Si", 0.3752, 0.7148, 0.4786], ["Si", 0.6195, 0.1188, 0.3417], ["Si", 0.8076, 0.4328, 0.8167], ["Si", 0.2152, 0.8616, 0.4595], ["O", 0.3667, 0.7218, 0.5417], ["O", 0.5849, 0.3691, 0.2335], ["O", 0.0752, 0.4111, 0.5323], ["Si", 0.0514, 0.7297, 0.5607], ["Si", 0.054, 0.9272, 0.7612], ["N", 0.6596, 0.1446, 0.887], ["Si", 0.7372, 0.7164, 0.3532], ["O", 0.2457, 0.5674, 0.4557], ["Sc", 0.3331, 0.5778, 0.8145], ["O", 0.8998, 0.1049, 0.7136], ["O", 0.9027, 0.1131, 0.8464], ["Si", 0.0012, 0.9769, 0.3786], ["O", 0.6488, 0.3987, 0.669], ["N", 0.6442, 0.989, 0.8043], ["O", 0.7599, 0.2555, 0.3686], ["O", 0.5687, 0.7066, 0.7943], ["O", 0.6269, 0.3923, 0.4311], ["Si", 0.8012, 0.9973, 0.3054], ["N", 0.0964, 0.2722, 0.4595], ["Si", 0.0121, 0.9308, 0.6383], ["O", 0.3099, 0.6095, 0.633], ["Si", 0.4365, 0.3512, 0.5439], ["O", 0.6652, 0.3729, 0.8519], ["Si", 0.5175, 0.0078, 0.7708], ["O", 0.7741, 0.478, 0.7596], ["O", 0.004, 0.415, 0.2839], ["O", 0.1067, 0.4382, 0.6935], ["Si", 0.8115, 0.2592, 0.4288], ["O", 0.4867, 0.4925, 0.5047], ["O", 0.9366, 0.5892, 0.5331], ["Si", 0.3167, 0.7378, 0.5985], ["N", 0.3732, 0.3205, 0.3934], ["O", 0.1669, 0.8434, 0.5209], ["O", 0.4927, 0.3564, 0.7571], ["Si", 0.4926, 0.2657, 0.2859], ["O", 0.1142, 0.2904, 0.6042], ["O", 0.8331, 0.3725, 0.6114], ["O", 0.3867, 0.3333, 0.6068], ["Si", 0.2281, 0.2461, 0.6323], ["O", 0.4216, 0.2253, 0.505], ["N", 0.3949, 0.195, 0.876], ["Si", 0.2525, 0.5879, 0.6937], ["O", 0.6407, 0.6026, 0.714], ["O", 0.5378, 0.0487, 0.709], ["O", 0.0058, 0.9422, 0.8839], ["O", 0.2147, 0.712, 0.7041], ["Sc", 0.3343, 0.246, 0.8026], ["N", 0.8339, 0.9, 0.3532], ["O", 0.2013, 0.6516, 0.238], ["O", 0.5285, 0.734, 0.4674], ["O", 0.5617, 0.166, 0.6149], ["O", 0.2196, 0.7938, 0.8961], ["Sc", 0.0539, 0.7598, 0.863], ["Sc", 0.0303, 0.4359, 0.6143], ["Si", 0.5713, 0.6938, 0.7303], ["O", 0.7461, 0.6653, 0.4873], ["O", 0.0806, 0.7345, 0.4277], ["O", 0.197, 0.3611, 0.3235], ["Si", 0.2125, 0.7548, 0.7664], ["Si", 0.0984, 0.4264, 0.4655], ["O", 0.5947, 0.3998, 0.3287], ["O", 0.6861, 0.6718, 0.2927], ["O", 0.997, 0.8056, 0.6005], ["O", 0.7122, 0.2537, 0.4768], ["Sc", 0.7531, 0.4888, 0.4989], ["Si", 0.6353, 0.4527, 0.7264], ["O", 0.4449, 0.7404, 0.8681], ["O", 0.9545, 0.112, 0.5308], ["O", 0.8357, 0.2956, 0.8072], ["O", 0.0933, 0.6615, 0.33], ["O", 0.4163, 0.8914, 0.623], ["O", 0.2691, 0.0205, 0.4421], ["O", 0.8525, 0.6501, 0.357], ["O", 0.1521, 0.0769, 0.6208], ["O", 0.2439, 0.37, 0.8038], ["O", 0.9368, 0.1536, 0.3019], ["O", 0.0731, 0.8899, 0.3566], ["O", 0.1443, 0.0964, 0.7729], ["Si", 0.0257, 0.728, 0.3679], ["Si", 0.5459, 0.4326, 0.3874], ["Si", 0.5496, 0.2066, 0.8601], ["O", 0.5647, 0.1671, 0.2901], ["O", 0.1434, 0.6754, 0.5972], ["O", 0.8223, 0.1151, 0.4361], ["O", 0.9042, 0.8863, 0.7933], ["Sc", 0.5115, 0.1721, 0.4486], ["Si", 0.2651, 0.2611, 0.339], ["O", 0.6644, 0.0065, 0.3225], ["Si", 0.0587, 0.5805, 0.2731], ["Si", 0.7669, 0.1415, 0.8369], ["O", 0.1178, 0.3051, 0.2245], ["O", 0.3513, 0.8382, 0.4554], ["Si", 0.7871, 0.9856, 0.6746], ["Sc", 0.088, 0.2545, 0.7425], ["O", 0.5036, 0.0645, 0.3864], ["Si", 0.0635, 0.3074, 0.2842], ["O", 0.7775, 0.9263, 0.2476], ["O", 0.7305, 0.8564, 0.8716], ["O", 0.5036, 0.1299, 0.8013], ["O", 0.9277, 0.5618, 0.8486], ["Sc", 0.2467, 0.1935, 0.4532], ["Si", 0.6692, 0.3358, 0.6153], ["Sc", 0.75, 0.5403, 0.2761], ["O", 0.2529, 0.2822, 0.528], ["O", 0.9607, 0.4103, 0.4355], ["O", 0.6205, 0.3987, 0.5642], ["Si", 0.8865, 0.9554, 0.8472], ["O", 0.9848, 0.9917, 0.4437], ["O", 0.8676, 0.9352, 0.6341], ["O", 0.1816, 0.6104, 0.7963], ["O", 0.3922, 0.6101, 0.7269], ["O", 0.1239, 0.135, 0.3693], ["O", 0.3807, 0.8565, 0.7777], ["N", 0.6048, 0.6095, 0.3965], ["O", 0.9301, 0.5913, 0.2475], ["O", 0.654, 0.845, 0.7031], ["N", 0.1187, 0.8287, 0.7858], ["Si", 0.9485, 0.1106, 0.4661], ["Si", 0.5531, 0.0339, 0.646], ["Si", 0.5917, 0.8305, 0.8381], ["O", 0.2324, 0.2801, 0.693], ["O", 0.0255, 0.8952, 0.699], ["H", 0.59, 0.3223, 0.2019], ["H", 0.7314, 0.8245, 0.25], ["H", 0.1851, 0.2723, 0.2238], ["H", 0.2216, 0.587, 0.2195], ["H", 0.3052, 0.7902, 0.8904], ["H", 0.3881, 0.2386, 0.9103], ["H", 0.0504, 0.0026, 0.9139], ["H", 0.7132, 0.2071, 0.9181]]}, "definitions": "The barrier for holes is the channel's valence edge less the insulator's, and that for electrons is the insulator's conduction edge less the channel's. By our own rule, the glass's valence edge passes over one filled level for every 20 anions, which in oxides usually puts it 0.2 to 0.7 eV under the highest, and with nitrogen can put it further. Its conduction edge passes over up to as many empty levels that are spread over fewer than ten atoms.", "run_times": ["r²SCAN and HSE06 on the channel in our DFT code, 2 runs (3 to 12 atoms): 22 to 28 s each on 16 vCPUs (AMD EPYC, Intel Xeon).", "melt, quench and vibrations of the glass with PET-MAD, 6 runs (115 atoms): 2,435 to 3,350 s each on 4 vCPUs (AMD EPYC).", "r²SCAN relaxation of the glass in our DFT code, 6 runs (115 atoms): 192 to 335 s each on 16 vCPUs (AMD EPYC, Intel Xeon).", "levels of the glass in our DFT code, once with HSE06 and twice with dielectric-dependent PBE0, 6 runs (115 atoms): 290 to 438 s each on 16 vCPUs (AMD EPYC, Intel Xeon).", "melt and quench of the film with PET-MAD, 16 runs (138 atoms): 1,640 to 3,839 s each on 4 vCPUs (AMD EPYC).", "relaxation of the sheet on the film with PET-MAD and D3, 16 runs (174 atoms): 450 to 1,031 s each on 4 vCPUs (AMD EPYC).", "r²SCAN+rVV10 relaxation of the stack in our DFT code, 16 runs (174 atoms): 57 to 226 s each on 16 vCPUs (AMD EPYC, Intel Xeon)."]}